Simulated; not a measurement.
{"formula": "Ta2Ni3Ir3", "space_group": "Pmmm", "property": "orbital make-up of the electronic states", "method": {"name": "r²SCAN, with Löwdin's projections of the states", "program": "our DFT code", "known_error": "In our tests on 61 crystals, our DFT code and VASP agreed within 0.05 eV on a centre and 1 point on a share nine times in ten, but another choice of orbitals often changes a share by 10 to 60% of itself, and typically moves a centre by 0.1 eV, or by 0.3 for an early metal's d and 0.7 for a metal's p."}, "notes": ["Our DFT code projects the states on free atoms' orbitals, made orthogonal by Löwdin's method, and our own script averages over energy, so counts and shares are approximate.", "A shell's centre is the mean energy of the middle 80% of its filled states, over all its element's atoms, and its marks are the means around their 10% and 90% points. Its count includes its share of the bonds, so a formally empty shell has one too.", "Energies are from the Fermi level, and states are counted down to −12 eV, or −17 for Ta 5d. A shell may have gaps between its marks, so its centre is a mean and needn't be a level. Weight in a distant band can pull a mark far out, and the centre too.", "Densities of states are of both spins, and are converged to about 5%, except beside narrow peaks and in dips. Those at the Fermi level are averaged over about 0.1 eV, so beside a steep edge they take in its tail.", "The rest of the states lies in shells that aren't named, such as most elements' outer s, or in no orbital, as between the atoms. Most metals' empty p shells aren't projected on, so their neighbours' counts and shares take in part of that weight.", "These states are calculated without spin–orbit coupling, which would split Ir 5d and Ta 5d."], "values": {"filled_shells": {"Ta 5d": {"electrons_per_atom": 3.9, "centre_eV": -3.96, "lower_mark_eV": -6.3, "upper_mark_eV": -1.5}, "Ni 3d": {"electrons_per_atom": 8.8, "centre_eV": -2.28, "lower_mark_eV": -4.3, "upper_mark_eV": -0.9}, "Ir 5d": {"electrons_per_atom": 8.0, "centre_eV": -3.71, "lower_mark_eV": -6.0, "upper_mark_eV": -1.1}}, "states_at_the_fermi_level_per_eV_per_atom": 0.4, "mean_states_per_eV_per_atom_in_ranges_from_the_fermi_level": {"−1.5 to 0 eV": 0.89, "−0.3 to 0 eV": 0.47, "0 to 0.3 eV": 0.35, "0 to 1.5 eV": 0.68}, "shares_at_the_fermi_level_percent": {"Ir 5d": 43, "Ni 3d": 42, "Ta 5d": 9, "the rest": 6}, "states_at_the_fermi_level_per_eV_per_atom_of_its_element": {"Ta 5d": 0.14, "Ni 3d": 0.45, "Ir 5d": 0.46}}, "structure": {"cell": {"a": 3.711, "b": 3.823, "c": 7.635}, "sites": [["Ta", "2q", 0, 0, 0.2451], ["Ni", "1b", 0.5, 0, 0], ["Ni", "1e", 0, 0.5, 0], ["Ni", "1g", 0, 0.5, 0.5], ["Ir", "1d", 0.5, 0, 0.5], ["Ir", "2t", 0.5, 0.5, 0.2416]], "relaxed_in": "r²SCAN", "starting_structure": "a calculated one from the Alexandria database"}, "ground_state": {"method": "r²SCAN", "program": "our DFT code", "energy_above_hull_meV_per_atom": 33, "magnetic_order": "none"}, "notes_on_the_results": {"notes": ["Within 1.5 eV of the Fermi level the density of states, per eV and atom and averaged over about 0.1 eV, is highest (1.78) at the lower end of that range. Within 1.5 eV of the Fermi level it is lowest (0.30) at +0.25 eV."]}, "run_times": {"this_property": ["Our DFT code, r²SCAN single point with density of states (8 atoms, 450 k-points, 2,754-point k-mesh for the density of states): 24 s on 16 vCPUs (AMD EPYC)."]}}